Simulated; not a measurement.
{"formula": "CuAsOSe", "space_group": "P2_1", "property": "band gap", "method": {"name": "HSE06, without phonons or spin–orbit coupling, but for the values that name the coupling", "program": "dft", "known_error": "In our tests on 80 compounds of Cu or Ag, HSE06 missed the measured gap by 0.35 eV on average, and was usually too narrow."}, "notes": ["HSE06's band edges were sought on its k-mesh, at points where the ground state's bands lie at or near their edges, and where its own levels pointed to a narrower gap. So a place that symmetry doesn't fix is usually taken from those bands, and is only rough.", "Coordinates of k are in the reciprocal axes of the conventional cell."], "caution": "The crystal's structure or ground state is in some doubt; see the notes after the results.", "structure": {"cell": {"a": 6.428, "b": 4.37, "c": 10.616, "beta": 89.7}, "sites": [["Cu", "2a", 0.028, 0, 0.0753], ["Cu", "2a", 0.3506, 0.764, 0.9642], ["As", "2a", 0.1614, 0.368, 0.4606], ["As", "2a", 0.3985, 0.1249, 0.707], ["O", "2a", 0.0958, 0.973, 0.4816], ["O", "2a", 0.3003, 0.4248, 0.6058], ["Se", "2a", 0.0804, 1.0129, 0.8377], ["Se", "2a", 0.4117, 0.9856, 0.1618]], "relaxed_in": "r²SCAN", "starting_structure": "a calculated one from the Open Quantum Materials Database"}, "values": {"band_gap_eV": 1.67, "gap_type": "indirect", "valence_top_at": "zone-boundary point k = (0, 0, 0.5)", "conduction_bottom_at": "near k = (0.19, 0, 0.44)", "least_direct_gap_eV": 1.7, "least_direct_gap_at": "near k = (0.13, 0, 0.46)", "band_gap_with_spin_orbit_eV": 1.64}, "ground_state": {"method": "r²SCAN", "program": "dft", "energy_above_hull_meV_per_atom": 83, "band_gap_eV": 0.93, "magnetic_order": "none"}, "notes_on_the_results": {"notes": ["At their nearest, the two edges' k-points lie 0.18 Å⁻¹ apart.", "The gap with spin–orbit coupling is HSE06's, less the 0.03 eV that the coupling takes from the gap in r²SCAN on this structure.", "The remaining notes are on the crystal's structure and ground state.", "The crystal's relaxation moved far from the starting structure."]}, "run_times": {"this_property": ["HSE06 single point with band energies (16 atoms, 72 k-points, bands at 5 k-points): 65 s on 16 vCPUs (AMD EPYC).", "r²SCAN+SOC single point with band energies (16 atoms, 48 k-points, with a search for the band edges over many further k-points): 2.1 min on 16 vCPUs (AMD EPYC).", "Together these used 51 vCPU-minutes.", "Of these, the runs added for a study of the band edges with spin–orbit coupling (methods run: r²SCAN+SOC) used 33 vCPU-minutes.", "A calculation may also rest on runs that weren't added for it."]}}